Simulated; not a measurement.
{"formula": "Sc3Se", "space_group": "Cmcm", "property": "electric field gradients and quadrupole couplings", "method": {"name": "r²SCAN", "program": "dft", "known_error": "In our tests on 74 crystals, none a known magnet or with a U, 83 quadrupole couplings lay typically 10% from the measured ones, but small ones can be far off, and in four salts with nearly degenerate d orbitals Fe's Mössbauer splittings were mostly 1.6 to 3 times too large."}, "notes": ["The gradients are for atoms at rest. Vzz is the tensor's principal value of largest size. A coupling is the size of eQVzz/h, for the isotope's tabulated quadrupole moment Q (Stone, IAEA, INDC(NDS)-0833, 2021). A site's number counts its element's sites in the structure's order.", "The gradients are those of the magnetic state, whose order, uneven filling of the orbitals or slight distortion can give a site a gradient or an asymmetry that the structure's symmetry forbids. Where it makes a site's atoms differ, the largest is given. An NQR line leaves out the hyperfine field of that order, which would split it.", "The remaining notes are on the crystal's structure and ground state.", "r²SCAN can give a metal moments that are too large, or that the real one lacks, and can choose the wrong order."], "caution": "Some of these results are doubtful; see the notes after them.", "values": {"sites": {"Sc1": {"Vzz_1e21_V_per_m2": 3.7, "asymmetry": 0.31, "Vzz_axis": "along b", "isotope": "45Sc", "quadrupole_coupling_size_MHz": 19.7, "highest_NQR_line_MHz": 4.18}, "Sc2": {"Vzz_1e21_V_per_m2": 1.08, "asymmetry": 0.17, "Vzz_axis": "along c", "isotope": "45Sc", "quadrupole_coupling_size_MHz": 5.76, "highest_NQR_line_MHz": 1.23}, "Se": {"Vzz_1e21_V_per_m2": -6.06, "asymmetry": 0.2}}}, "structure": {"cell": {"a": 3.63, "b": 10.995, "c": 8.538}, "sites": [["Sc", "4c", 0, 0.0649, 0.25], ["Sc", "8f", 0, 0.362, 0.0441], ["Se", "4c", 0, 0.7623, 0.25]], "relaxed_in": "r²SCAN", "starting_structure": "a calculated one from the Alexandria database"}, "ground_state": {"method": "r²SCAN", "program": "dft", "energy_above_hull_meV_per_atom": 25, "magnetic_order": "antiferromagnetic", "kind_of_order_is_decided_in_this_method": false}, "notes_on_the_results": {"notes": ["At Se, a coarser mesh of k-points may change the gradient by up to a quarter, or by 0.04 × 10²¹ V/m² where it is small.", "The remaining notes are on the crystal's structure and ground state.", "The magnetic order is undecided, since the lowest states are too close to rank with confidence."]}, "run_times": {"this_property": ["r²SCAN single point with electric field gradients, 2 runs (8 atoms, spin-polarised): 69 s (1,080 k-points) and 2.7 min (2,304 k-points) on 16 vCPUs (AMD EPYC)."]}}